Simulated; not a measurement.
{"formula": "Ca8As5I", "space_group": "I-4", "property": "electric field gradients and quadrupole couplings", "method": {"name": "r²SCAN+rVV10", "program": "dft", "known_error": "In our tests on 74 crystals, 83 quadrupole couplings of various elements lay typically 10% from the measured ones, and within 25% four times in five, though small ones can be far off."}, "notes": ["The gradients are for atoms at rest. Vzz is the tensor's principal value of largest size. A coupling is the size of eQVzz/h, for the isotope's tabulated quadrupole moment Q (Stone, IAEA, INDC(NDS)-0833, 2021). A site's number counts its element's sites in the structure's order.", "Spin–orbit coupling is left out, which can move the gradients at and beside I. In our tests it moved some heavy elements' by next to nothing, and Bi's in Bi₂Se₃ by over half.", "The remaining notes are on the crystal's structure and ground state.", "The gap in r²SCAN+rVV10 is typically 20 to 30% too narrow, by our tests."], "structure": {"cell": {"a": 9.034, "c": 8.933}, "sites": [["Ca", "8g", 0.0697, 0.3086, 0.9298], ["Ca", "8g", 0.0771, 0.1615, 0.3079], ["As", "2a", 0, 0, 0], ["As", "8g", 0.1342, 0.2479, 0.6191], ["I", "2c", 0, 0.5, 0.25]], "relaxed_in": "r²SCAN+rVV10", "starting_structure": "a calculated one from the Alexandria database"}, "values": {"sites": {"Ca1": {"Vzz_1e21_V_per_m2": 1.43, "asymmetry": 0.2, "isotope": "43Ca", "quadrupole_coupling_size_MHz": 1.42, "highest_NQR_line_MHz": 0.302}, "Ca2": {"Vzz_1e21_V_per_m2": 2.73, "asymmetry": 0.58, "isotope": "43Ca", "quadrupole_coupling_size_MHz": 2.69, "highest_NQR_line_MHz": 0.556}, "As1": {"Vzz_1e21_V_per_m2": 5.87, "asymmetry": 0.0, "isotope": "75As", "quadrupole_coupling_size_MHz": 44.2, "highest_NQR_line_MHz": 22.1}, "As2": {"Vzz_1e21_V_per_m2": 5.03, "asymmetry": 0.77, "isotope": "75As", "quadrupole_coupling_size_MHz": 37.8, "highest_NQR_line_MHz": 20.7}, "I": {"Vzz_1e21_V_per_m2": 2.03, "asymmetry": 0.0, "Vzz_axis": "along c", "isotope": "127I", "quadrupole_coupling_size_MHz": 33.7, "highest_NQR_line_MHz": 10.1}}}, "ground_state": {"method": "r²SCAN+rVV10", "program": "dft", "energy_above_hull_meV_per_atom": 2, "magnetic_order": "none"}, "notes_on_the_results": {"notes": ["By Löwdin's projections, I's p orbital along the axis of Vzz holds 1.76 electrons, and the two across it 1.76 each on average. These counts move charge from anions to cations, so they compare only between sites with like neighbours, and to about 0.03 electron. In our tests an imbalance of under 0.2 electron followed the gradient poorly."]}, "run_times": {"this_property": ["r²SCAN+rVV10 single point with electric field gradients (14 atoms, 96 k-points): 57 s on 4 vCPUs (Intel Xeon).", "r²SCAN+rVV10 single point (14 atoms, 96 k-points): 88 s on 4 vCPUs (Intel Xeon).", "Together these used 9.7 vCPU-minutes."]}}